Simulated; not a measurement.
{"material": "amorphous Al₅₂Si₂₈Hf₂₀ oxide", "family": "amorphous high-κ oxides", "design": {"base": "Al", "second": "Hf", "second_percent": 20, "third": "Si", "third_percent": 28, "fourth": null, "fourth_percent": 0, "nitrogen": 0}, "nominal_atomic_percent": {"Al": 18.98, "Hf": 7.3, "O": 63.5, "Si": 10.22}, "method": "One cell of this glass, which learned potentials quenched from the melt and DFT then relaxed. One cell's values scatter about the glass's. Springs kept the hot anions from pairing. So fast a quench leaves more disorder than a real glass has, and the composition may really crystallise or unmix. VASP then calculated the cells in r²SCAN+rVV10 at one k-point, without spin. A cell counts as relaxed if no force is over 0.15 eV/Å. A learned potential proposes how the ions follow a strain or a field, and directions in which it slides are pinned. That can leave one cell's modulus a fifth too high. The moduli are Voigt's averages, an upper bound. Neighbours are counted within 1.32 times the cation's usual distance to its three nearest anions, and their means are over the cations. The mean bond length averages each kind of bond's median. The formation energy is from the elements' crystals and molecules, whose runs had their own cutoff and k-meshes, with no correction. The electrons' responses are plain r²SCAN's. The spectrum is of independent electrons on a finer mesh, with the empty bands raised by HSE06's shift. Tauc's line is fitted where α is 30,000 to 200,000 per cm, and no gap is given where it ends well below the cells' lowest transitions. The index is at 633 nm, from ε∞ in a finite field, with that spectrum's dispersion.", "check_against_measurements": {"summary": "Against measurements on dense films and bulk glasses of oxides and oxynitrides, this method's mean error, and its root-mean-square error in a change, were: density 1% low and 5% (45 cases); Young's modulus 18% low and 21% (29 cases); index 1% high and 3% (34 cases); dielectric constant κ 3% low and 37% (76 cases); Tauc gap 13% low and 23% (31 cases, and 1 with no value). Over amorphous materials of all sorts, they were 1% high and 2% for 50 bond lengths, and 1% high and 13% for 53 coordination numbers. No formation energy or thermal conductivity was compared.", "properties": {"density": {"bar": "met", "least_change_taken_as_resolved": "12%"}, "Young's modulus": {"bar": "missed, with an error in a change of 21% (23% among films), against a bar of 11% and 64% for predicting no change", "least_change_taken_as_resolved": "26%"}, "refractive index": {"bar": "missed, with an error in a change of 4.1% among films, against a bar of 3.5% and 19% for predicting no change", "least_change_taken_as_resolved": "7%"}, "dielectric constant κ": {"bar": "missed, with an error in a change of 37% (45% among films), against a bar of 15% and 90% for predicting no change", "least_change_taken_as_resolved": "57%"}, "Tauc gap": {"bar": "missed, with an error in a change of 23%, against a bar of 9% and 39% for predicting no change", "least_change_taken_as_resolved": "26%"}, "mean bond length": {"bar": "missed, with an error in a change of 2.7% among films, against a bar of 2% and 22% for predicting no change", "least_change_taken_as_resolved": "4%"}, "mean coordination number": {"bar": "missed, with an error in a change of 13% (15% among films), against a bar of 10% and 69% for predicting no change", "least_change_taken_as_resolved": "17%"}}}, "atoms_in_the_cell": {"Al": 20, "Hf": 7, "O": 66, "Si": 11}, "density_g_per_cm3": 3.945, "youngs_modulus_gpa": 92.239, "mean_coordination": 4.684, "mean_bond_length_angstrom": 1.827, "formation_energy_ev_per_atom": -3.202, "static_dielectric_constant": 7.33, "refractive_index": 1.66, "tauc_gap_ev": 6.151, "bulk_modulus_gpa": 80.797, "shear_modulus_gpa": 35.213, "electronic_dielectric_constant": 2.711, "hse06_gap_between_levels_at_gamma_ev": 5.522, "failures": [], "structure_from_the_learned_potential": {"cubic_cell_side_angstrom": 11.017, "positions_angstrom": {"Al": [[1.397, 10.68, 6.925], [3.785, 5.597, 8.197], [10.683, 8.696, 6.016], [3.932, 9.175, 8.65], [3.304, 5.166, 5.04], [0.589, 0.127, 1.02], [9.077, 10.176, 0.561], [0.969, 5.613, 6.313], [3.516, 9.094, 0.676], [10.624, 4.937, 9.072], [5.242, 2.534, 8.57], [0.504, 6.599, 3.726], [5.607, 2.124, 0.184], [9.497, 2.182, 10.439], [10.782, 2.337, 6.068], [7.181, 4.335, 10.916], [3.008, 0.528, 9.55], [6.503, 6.594, 5.036], [10.391, 8.836, 8.864], [1.746, 7.034, 9.095]], "Hf": [[2.566, 2.948, 7.049], [0.867, 8.095, 1.303], [10.202, 4.792, 1.311], [7.156, 9.536, 9.234], [5.511, 4.397, 2.862], [2.566, 5.426, 0.712], [2.184, 10.022, 3.708]], "O": [[2.711, 7.515, 0.547], [6.584, 1.559, 7.466], [3.253, 3.339, 5.179], [7.975, 10.503, 7.692], [4.239, 1.529, 7.184], [1.691, 5.492, 4.527], [2.728, 10.524, 8.041], [0.118, 7.013, 5.518], [0.641, 8.135, 9.86], [7.532, 7.487, 8.66], [8.844, 3.711, 11.002], [4.927, 5.618, 4.644], [11.008, 9.827, 7.552], [10.785, 9.629, 0.783], [6.476, 5.862, 10.475], [0.697, 5.968, 8.094], [10.254, 7.679, 2.576], [6.236, 3.531, 1.205], [8.022, 7.417, 3.589], [9.896, 0.807, 0.427], [6.37, 10.174, 3.161], [7.185, 5.169, 3.869], [5.441, 8.269, 9.581], [4.494, 1.518, 9.91], [3.962, 9.342, 3.99], [6.366, 3.099, 9.84], [8.677, 9.71, 2.214], [6.006, 8.25, 5.107], [5.588, 10.849, 5.496], [2.072, 2.842, 2.961], [10.828, 2.984, 1.762], [0.963, 5.922, 1.903], [0.704, 0.636, 2.7], [1.241, 9.699, 5.46], [3.082, 7.704, 8.171], [9.083, 9.367, 9.908], [10.967, 3.044, 9.688], [7.721, 6.332, 6.27], [7.207, 10.22, 0.221], [1.519, 8.099, 3.242], [10.764, 2.47, 4.364], [5.083, 9.14, 1.284], [8.299, 5.559, 1.555], [5.406, 6.124, 8.027], [3.027, 0.792, 4.277], [4.741, 2.695, 3.326], [9.602, 9.202, 4.735], [2.135, 9.888, 1.525], [2.216, 2.117, 8.881], [9.088, 5.33, 8.35], [2.827, 5.706, 9.705], [1.561, 0.98, 10.805], [5.629, 0.834, 1.298], [2.785, 5.317, 6.739], [4.128, 3.818, 8.141], [0.608, 3.826, 6.689], [9.678, 7.835, 7.5], [1.205, 1.374, 6.553], [9.278, 1.754, 6.72], [2.166, 3.537, 0.179], [11.0, 5.545, 10.663], [5.365, 10.238, 8.072], [9.952, 5.365, 3.439], [3.504, 9.964, 10.207], [4.078, 5.273, 1.907], [8.514, 1.482, 9.235]], "Si": [[6.103, 10.337, 1.553], [9.13, 8.662, 3.311], [0.539, 2.245, 3.014], [5.411, 0.425, 6.942], [5.5, 9.597, 4.411], [3.286, 2.294, 3.884], [8.552, 6.648, 7.576], [6.121, 6.809, 9.259], [8.444, 5.907, 3.132], [8.232, 1.089, 7.72], [1.431, 2.535, 10.227]]}}, "structure_relaxed_by_dft": {"cubic_cell_side_angstrom": 10.99, "positions_angstrom": {"Al": [[1.403, 10.666, 6.899], [3.781, 5.613, 8.17], [10.653, 8.683, 6.006], [3.926, 9.151, 8.631], [3.293, 5.153, 5.017], [0.587, 0.113, 1.011], [9.044, 10.162, 0.548], [0.959, 5.608, 6.295], [3.511, 9.064, 0.681], [10.608, 4.919, 9.045], [5.24, 2.549, 8.55], [0.498, 6.574, 3.709], [5.596, 2.123, 0.185], [9.467, 2.176, 10.41], [10.76, 2.344, 6.06], [7.173, 4.345, 10.917], [3.013, 0.528, 9.522], [6.488, 6.572, 5.023], [10.373, 8.83, 8.845], [1.743, 7.009, 9.094]], "Hf": [[2.567, 2.969, 7.042], [0.845, 8.059, 1.278], [10.181, 4.782, 1.301], [7.134, 9.525, 9.198], [5.515, 4.355, 2.883], [2.571, 5.403, 0.723], [2.156, 9.994, 3.685]], "O": [[2.711, 7.485, 0.55], [6.565, 1.563, 7.452], [3.243, 3.333, 5.161], [7.953, 10.469, 7.639], [4.218, 1.546, 7.161], [1.679, 5.473, 4.511], [2.733, 10.494, 8.012], [0.108, 7.0, 5.499], [0.645, 8.124, 9.848], [7.529, 7.478, 8.648], [8.832, 3.71, 10.965], [4.918, 5.604, 4.635], [10.987, 9.824, 7.54], [10.742, 9.598, 0.784], [6.457, 5.863, 10.465], [0.699, 5.966, 8.077], [10.213, 7.649, 2.556], [6.239, 3.507, 1.219], [7.985, 7.4, 3.576], [9.876, 0.81, 0.43], [6.354, 10.148, 3.159], [7.176, 5.146, 3.875], [5.428, 8.26, 9.549], [4.496, 1.517, 9.879], [3.943, 9.319, 3.956], [6.355, 3.114, 9.828], [8.634, 9.686, 2.193], [5.98, 8.226, 5.111], [5.559, 10.821, 5.483], [2.083, 2.814, 2.942], [10.811, 2.976, 1.748], [0.961, 5.896, 1.902], [0.698, 0.618, 2.696], [1.231, 9.667, 5.448], [3.091, 7.663, 8.161], [9.06, 9.364, 9.871], [10.938, 3.036, 9.657], [7.719, 6.329, 6.247], [7.18, 10.214, 0.207], [1.498, 8.075, 3.228], [10.751, 2.472, 4.355], [5.083, 9.086, 1.283], [8.262, 5.541, 1.538], [5.413, 6.119, 7.993], [2.992, 0.777, 4.309], [4.746, 2.646, 3.325], [9.577, 9.188, 4.716], [2.12, 9.858, 1.511], [2.22, 2.115, 8.862], [9.066, 5.32, 8.341], [2.83, 5.679, 9.688], [1.557, 0.967, 10.777], [5.578, 0.822, 1.293], [2.774, 5.301, 6.72], [4.126, 3.832, 8.126], [0.594, 3.832, 6.685], [9.669, 7.828, 7.482], [1.206, 1.384, 6.546], [9.251, 1.769, 6.703], [2.166, 3.521, 0.188], [0.013, 5.537, 10.634], [5.353, 10.226, 8.062], [9.928, 5.346, 3.423], [3.496, 9.939, 10.188], [4.063, 5.219, 1.938], [8.489, 1.449, 9.218]], "Si": [[6.085, 10.307, 1.548], [9.095, 8.643, 3.296], [0.543, 2.234, 3.003], [5.384, 0.437, 6.924], [5.475, 9.57, 4.403], [3.286, 2.268, 3.888], [8.541, 6.64, 7.561], [6.114, 6.8, 9.237], [8.417, 5.889, 3.12], [8.209, 1.084, 7.692], [1.427, 2.524, 10.205]]}}, "run_times": ["melt and quench on the learned potential PET-MAD-S 1.6 (with VASP's single points, to correct its pressure), 6 runs (96 to 104 atoms): 6,635 to 9,510 s each on 4 vCPUs (AMD EPYC).", "r²SCAN+rVV10 relaxation in VASP, 6 runs (96 to 104 atoms): 324 to 942 s each on 16 vCPUs (AMD EPYC, Intel Xeon).", "r²SCAN response to a field in VASP, 4 runs (96 to 104 atoms): 643 to 2,367 s each on 16 vCPUs (AMD EPYC, Intel Xeon).", "r²SCAN+rVV10 force constants in VASP, 4 runs (96 to 104 atoms): 405 to 1,163 s each on 16 vCPUs (AMD EPYC).", "r²SCAN+rVV10 elastic constants in VASP, 6 runs (96 to 104 atoms): 676 to 1,514 s each on 16 vCPUs (AMD EPYC).", "HSE06 levels in VASP, 4 runs (96 to 104 atoms): 97 to 284 s each on 16 vCPUs (AMD EPYC, Intel Xeon).", "r²SCAN optical spectrum in VASP, 4 runs (96 to 104 atoms): 398 to 632 s each on 16 vCPUs (AMD EPYC, Intel Xeon)."]}